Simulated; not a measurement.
{"formula": "Rb2KScI6", "space_group": "Fm-3m", "property": "relaxed structure and formation energy", "method": {"name": "r²SCAN+rVV10", "program": "our DFT code"}, "notes": ["A learned potential took the relaxation's first steps, and DFT finished it. No distortion of lower symmetry was looked for, except any that an order of spins or orbitals brings, so the crystal may be unstable against one.", "The values with spin–orbit coupling rest on a further run, with no atom moved. All the others leave it out. In our tests on six compounds, our DFT code and VASP differed by 0.01 eV per atom on average in the coupling's effect on the formation energy.", "The hull is built from a list of measured and predicted phases of these elements, in the same method. Most of those were relaxed by a learned potential and then loosely by DFT, which in a few left the potential's cell as it was.", "In our tests the cohesive energies of 22 transition metals missed by 0.4 eV per atom on average, and a compound carries its elements' errors in proportion.", "The formation energy is relative to bcc Rb, bcc K, hcp Sc (ferromagnetic in r²SCAN+rVV10, unlike the real metal; the moments lower that metal by about 40 meV per Sc atom) and solid I₂.", "Our list of phases has no other structure of this formula, so none was compared.", "The relaxed crystal is itself among the listed phases, one from the Materials Project.", "The gap of a halide in r²SCAN+rVV10 is typically 25 to 35% too narrow, by our tests.", "With spin–orbit coupling a gap in r²SCAN+rVV10 is usually too narrow, so it needn't be nearer the real one than the gap without."], "structure": {"cell": {"a": 12.219}, "sites": [["Rb", "8c", 0.25, 0.25, 0.25], ["K", "4a", 0, 0, 0], ["Sc", "4b", 0.5, 0.5, 0.5], ["I", "24e", 0.2659, 0, 0]], "relaxed_in": "r²SCAN+rVV10", "before_relaxation": {"source": "a calculated one from the Materials Project", "space_group": "Fm-3m", "cell": {"a": 12.503}, "sites": [["Rb", "8c", 0.25, 0.25, 0.25], ["K", "4a", 0, 0, 0], ["Sc", "4b", 0.5, 0.5, 0.5], ["I", "24e", 0.2688, 0, 0]]}}, "values": {"formation_energy_eV_per_atom": -1.543, "energy_above_hull_meV_per_atom": 69, "cohesive_energy_eV_per_atom": 3.1, "band_gap_eV": 2.69, "gap_is_direct": false, "least_direct_gap_eV": 2.71, "density_g_per_cm3": 3.7, "volume_Å3_per_atom": 45.61, "magnetic_order": "none", "formation_energy_with_spin_orbit_eV_per_atom": -1.528, "band_gap_with_spin_orbit_eV": 2.51, "least_direct_gap_with_spin_orbit_eV": 2.51, "dimensions_of_bonding": 3, "is_polar": false, "nearest_neighbours_Å": {"Sc–I": 2.86, "K–I": 3.25, "Rb–I": 4.32}, "neighbours": {"Rb": "12 I at 4.32 Å [RbI₁₂ cuboctahedron]", "K": "6 I at 3.25 Å [KI₆ octahedron]", "Sc": "6 I at 2.86 Å [ScI₆ octahedron]", "I": "1 Sc at 2.86 Å, 1 K at 3.25 Å and 4 Rb at 4.32 Å"}, "lowest_mixture_of_other_formulas": [{"formula": "Rb3ScI6", "space_group": "P4_2/m", "share_of_atoms": 0.667, "formation_energy_eV_per_atom": -1.623, "structure_is_by_analogy": true}, {"formula": "KI", "space_group": "Fm-3m", "share_of_atoms": 0.2, "formation_energy_eV_per_atom": -1.693, "structure_is_from": "the Materials Project"}, {"formula": "ScI3", "space_group": "R-3", "share_of_atoms": 0.133, "formation_energy_eV_per_atom": -1.437, "structure_is_by_analogy": true}], "energy_above_that_mixture_meV_per_atom": 69}, "notes_on_the_results": {"notes": ["No moments survive from a start with parallel spins.", "The band gap is indirect, from Γ to X. The least direct gap lies at Γ."], "on_the_method": {"known_error": "On compounds with a large volume per atom in our tests, it missed measured formation enthalpies by 0.06 eV per atom and volumes by 1.7% on average. Its competing phases and elements may have used any of our builds. Put on one zero, their energies agreed within 0.13 meV per atom in nine of ten, but about one magnetic run in fifty ended in another state."}}, "run_times": {"relaxation_and_ground_state": ["The learned potential PET-MAD, first guess at the structure, which DFT may not use (10 atoms): 13 s on 4 vCPUs (AMD EPYC).", "Our DFT code, r²SCAN+rVV10 single point, 2 runs (10 atoms): 12 s (16 k-points) and 17 s (3×3×3 k-mesh, spin-polarised) on 4 vCPUs (Intel Xeon).", "Our DFT code, r²SCAN+rVV10 relaxation (10 atoms, 3×3×3 k-mesh, 5 steps): 26 s on 4 vCPUs (Intel Xeon).", "Our DFT code, r²SCAN+rVV10 relaxation (10 atoms, 5×5×5 k-mesh, 2 steps): 10 s on 16 vCPUs (Intel Xeon).", "Our DFT code, r²SCAN+rVV10 single point with band energies, 2 runs (10 atoms, 3×3×3 k-mesh): 21 s (bands at 16 k-points) and 30 s (bands at 22 k-points) on 4 vCPUs (Intel Xeon).", "Our DFT code, r²SCAN+rVV10+SOC single point with band energies, 2 runs (10 atoms, 16 k-points): 4 s (with a search for the band edges over many further k-points) and 5 s (bands at 8 k-points) on 16 vCPUs (AMD EPYC).", "Together these used 13 vCPU-minutes."]}}